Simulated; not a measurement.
{"formula": "Li6Po2Se", "space_group": "I4/mmm", "property": "effective masses", "method": {"name": "r²SCAN without spin–orbit coupling or phonons, as the bare bands' conductivity masses, averaged over each edge's carriers at 300 K", "program": "The DFT code and BoltzTraP2 26.3.1", "known_error": "Without spin–orbit coupling, masses in compounds of Tl, Pb, Bi, Po or At can be far off, and in our tests on two lead chalcogenides were about four times the measured ones or more."}, "notes": ["A carrier's mass is the harmonic mean over directions.", "The distance to the next band is the least at one k-point, among the states within 0.1 eV of the edge.", "Spin–orbit coupling on its heavy atoms can change the masses markedly.", "Spin–orbit coupling splits a degenerate valence top, and can make the holes' density-of-states mass lighter.", "Coordinates of k are in the reciprocal axes of the conventional cell.", "The remaining notes are on the crystal's structure and ground state.", "Nearly all the compounds of Po from which the hull is built are copies of like elements' compounds, so a missing competing phase is likelier than usual.", "Without spin–orbit coupling, the gap in r²SCAN of a compound of Pb, Bi or Po can be far wider than the real one, as it is in PbTe and Bi₂Te₃.", "With spin–orbit coupling a gap in r²SCAN is usually too narrow, so it needn't be nearer the real one than the gap without."], "caution": "Some of these results are doubtful; see the notes after them.", "values": {"electron_mass_mₑ": 0.39, "electron_masses_by_direction_mₑ": {"in the ab plane": 0.39, "along c": 0.38}, "electron_density_of_states_mass_mₑ": 0.71, "effective_density_of_conduction_states_at_300_K_per_cm3": 1.5e+19, "conduction_bottom_at": "zone-boundary point k = (0.5, 0.5, 0)", "distance_to_the_next_conduction_band_eV": 0.49, "hole_mass_mₑ": 0.65, "hole_masses_by_direction_mₑ": {"in the ab plane": 0.53, "along c": 1.1}, "hole_density_of_states_mass_mₑ": 2.1, "effective_density_of_valence_states_at_300_K_per_cm3": 7.5e+19, "valence_top_at": "Γ", "distance_to_the_next_valence_band_eV": 0.0}, "structure": {"cell": {"a": 4.557, "c": 19.591}, "sites": [["Li", "4d", 0, 0.5, 0.25], ["Li", "8g", 0, 0.5, 0.0746], ["Po", "4e", 0, 0, 0.3378], ["Se", "2a", 0, 0, 0]], "relaxed_in": "r²SCAN", "starting_structure": "a guess, made by putting other elements into another crystal's structure, with its cell estimated from like compounds, by learned potentials and a fit to DFT's volumes"}, "ground_state": {"method": "r²SCAN", "program": "dft", "energy_above_hull_meV_per_atom": 26, "magnetic_order": "none"}, "notes_on_the_results": {"notes": ["Two bands meet at the valence top, to within 5 meV.", "HSE06 puts the conduction bottom at Γ, so the electrons' masses may differ from these."]}, "run_times": {"this_property": ["r²SCAN single point with band energies (9 atoms, 75 k-points, bands at 30 k-points): 9 s on 4 vCPUs (Intel Xeon).", "r²SCAN single point with band energies, 5 runs (9 atoms, 75 k-points): from 11 s (bands at 149 k-points) to 15 s (bands at 320 k-points) on 16 vCPUs (Intel Xeon), summing to 65 s.", "BoltzTraP2, band interpolation and Boltzmann transport (9 atoms, 5 bands, 650 irreducible k-points): 17 s on 4 vCPUs (Intel Xeon).", "Together these used 19 vCPU-minutes."]}}